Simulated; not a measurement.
{"formula": "Rb2NaBiBr6", "space_group": "P2_1/c", "property": "orbital make-up of the electronic states", "method": {"name": "r²SCAN+rVV10, with Löwdin's projections of the states", "program": "our DFT code", "known_error": "In our tests on 61 crystals, our DFT code and VASP agreed within 0.05 eV on a centre and 1 point on a share nine times in ten, but another choice of orbitals often changes a share by 10 to 60% of itself, and typically moves a centre by 0.1 eV, or by 0.3 for an early metal's d and 0.7 for a metal's p."}, "notes": ["Our DFT code projects the states on free atoms' orbitals, made orthogonal by Löwdin's method, and our own script averages over energy, so counts and shares are approximate.", "A shell's centre is the mean energy of the middle 80% of its filled states, over all its element's atoms, and its marks are the means around their 10% and 90% points. Its count includes its share of the bonds, so a formally empty shell has one too.", "Energies are from the valence-band top, and states are counted down to −17 eV. A shell may have gaps between its marks, so its centre is a mean and needn't be a level. Weight in a distant band can pull a mark far out, and the centre too.", "The shares of the highest filled and the lowest empty state are means over any states that are degenerate with them. Those within 0.3 eV can differ, since a flatter band nearby can outweigh that state.", "The rest of the states lies in shells that aren't named, such as most elements' outer s, or in no orbital, as between the atoms. Most metals' empty p shells aren't projected on, so their neighbours' counts and shares take in part of that weight.", "These states are calculated without spin–orbit coupling, which would split Bi 6p, Br 4p and Rb 4p.", "The remaining notes are on the crystal's structure and ground state.", "Without spin–orbit coupling, the gap in r²SCAN+rVV10 of a compound of Pb, Bi or Po can be far wider than the real one, as it is in PbTe and Bi₂Te₃.", "With spin–orbit coupling a gap in r²SCAN+rVV10 is usually too narrow, so it needn't be nearer the real one than the gap without."], "caution": "The crystal's structure or ground state is in some doubt; see the notes after the results.", "values": {"filled_shells": {"Rb 4p": {"electrons_per_atom": 6.0, "centre_eV": -9.08, "lower_mark_eV": -9.1, "upper_mark_eV": -9.0}, "Bi 6s": {"electrons_per_atom": 2.0, "centre_eV": -9.11, "lower_mark_eV": -12.5, "upper_mark_eV": -2.3}, "Bi 6p": {"electrons_per_atom": 2.0, "centre_eV": null, "lower_mark_eV": null, "upper_mark_eV": -2.7}, "Br 4p": {"electrons_per_atom": 5.6, "centre_eV": -1.13, "lower_mark_eV": -2.6, "upper_mark_eV": -0.4}}, "shares_within_0.3_eV_of_the_valence_band_top_percent": {"Br 4p": 87, "Bi 6s": 11, "the rest": 1}, "shares_within_0.3_eV_of_the_conduction_band_bottom_percent": {"Bi 6p": 58, "Br 4p": 22, "the rest": 20}, "shares_of_the_highest_filled_state_percent": {"Br 4p": 86, "Bi 6s": 13, "the rest": 1}, "shares_of_the_lowest_empty_state_percent": {"Bi 6p": 59, "Br 4p": 18, "the rest": 24}}, "structure": {"cell": {"a": 7.598, "b": 8.121, "c": 13.428, "beta": 123.96}, "sites": [["Rb", "4e", 0.2207, 0.0811, 0.7501], ["Na", "2a", 0, 0, 0], ["Bi", "2d", 0.5, 0, 0.5], ["Br", "4e", 0.145, 0.19, 0.4554], ["Br", "4e", 0.2726, 0.6986, 0.4579], ["Br", "4e", 0.3408, 0.012, 0.251]], "relaxed_in": "r²SCAN+rVV10", "starting_structure": "a calculated one from the Alexandria database"}, "ground_state": {"method": "r²SCAN+rVV10", "program": "our DFT code", "energy_above_hull_meV_per_atom": 7, "magnetic_order": "none"}, "notes_on_the_results": {"notes": ["Part of Bi 6p lies far down, among the s bands, which pull its lower mark down to −12.5 eV, and can pull its centre too, which comes out at −3.75 eV, so neither is given as a value.", "The highest energy at which Rb 4p holds most of the states is −8.99 eV, and the next band begins 5.70 eV above that.", "The remaining notes are on the crystal's structure and ground state.", "Learned potentials relaxed some other structures of this formula and put them higher, and DFT didn't calculate them, so one may still be lower."]}, "run_times": {"this_property": ["Our DFT code, r²SCAN+rVV10 single point with density of states (20 atoms, 36 k-points, 280-point k-mesh for the density of states): 38 s on 16 vCPUs (AMD EPYC)."]}}